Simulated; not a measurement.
{"guest": "Pd", "face": "Ir(211)", "about": "Pd in place of Ir, from the face inwards. That bears on whether it gathers at the face of a growing film of Ir, or is buried in it. The face was cut from the crystal with a = 3.86 Å. It has (111) terraces three atoms wide, between (100) steps.", "method": "Plane-wave PAW DFT in VASP 6.6.1, with its usual datasets at 450 eV. rev-vdW-DF2 made the structures, from the proposals of the learned potential PET-MAD. RPBE, BEEF-vdW and r²SCAN+rVV10 are single points on those, with all lengths scaled to each one's own lattice. The face is an ideal one, in a small cell with no other defect, and energies are electronic unless they say otherwise. The slab is Ir56, 10.1 Å thick with its lowest 16 atoms held, in a cell of 0.73 nm² by 23.7 Å. Its k-mesh is 3×3 for structures and 4×4 shifted for energies, which are extrapolated from a Gaussian smearing of 0.2 eV, and have a dipole correction. The slab's runs have no spin, and each state was tested for a magnet from one start in rev-vdW-DF2. Against rev-vdW-DF2's, lengths are +0.7% in RPBE, +0.6% in BEEF-vdW, -0.4% in r²SCAN+rVV10. The guest is counted from solid Pd, and the atom that it replaces from solid Ir.", "search": "One Ir atom was replaced in each of 4 of its planes. At each site, PET-MAD relaxed 32 starts up to 1.5 Å off the site, and DFT the lowest one or two that stayed within 2.4 Å of it and left the other atoms on theirs. Any structure in which whole planes of the film had slid was set aside, even if lower, since these values are for the unfaulted film. The guest may be lower between the atoms, on top of the face, or where a neighbour has filled the site, none of which is sought here, and nor is any barrier.", "known_errors": ["Our check against measurements, mostly quoted ones, had only lone atoms in pure metals, with no halogen and only two on a lattice site. It added the interstitials' zero-point energies. For the deepest H's energy against the enthalpy of solution in the bulk, in 14 cases (H), rev-vdW-DF2 was off by a mean 0.11 eV (24% of their mean size), and by 21% in the changes between them, which met our mark. The first figure is 42% in RPBE, 52% in BEEF-vdW and 23% in r²SCAN+rVV10. For the face's state against the deepest, beside the enthalpy of segregation, in 15 cases (C, S, Si and H), rev-vdW-DF2 was off by a mean 0.29 eV (23% of their mean size), and by 56% in the changes between them, which missed our mark. The first figure is 25% in RPBE, 25% in BEEF-vdW and 30% in r²SCAN+rVV10. Those on a lattice site were off by 0.70 eV (50%) and 0.75 eV (79%), against measurements that we had marked beforehand as weak.", "In random samples, the differences between a case's states and tops moved by a mean 0.01 eV (1% of their mean size) and at most 0.10 eV, in 174 cases, with two more k-points each way in rev-vdW-DF2. Lone atoms' formation energies then moved by a mean 0.01 eV (1% of their mean size) and at most 0.14 eV, in 171 cases. The Bader charges' grid wasn't tested.", "Our DFT code, a second code with its own datasets, differed on the energies between states and tops by a mean 0.02 eV (1% of their mean size) and at most 0.14 eV, in 122 cases, and in r²SCAN+rVV10 by a mean 0.02 eV (1% of their mean size) and at most 0.15 eV, in 122 cases. It didn't repeat the formation energies.", "On lattice sites, a larger slab moved those differences in rev-vdW-DF2 by a mean 0.11 eV (13% of their mean size) and at most 0.53 eV, in 18 cases, and the formation energies by a mean 0.09 eV (5% of their mean size) and at most 0.59 eV, in 20 cases.", "Between the atoms, a larger slab moved those differences in rev-vdW-DF2 by a mean 0.08 eV (4% of their mean size) and at most 0.37 eV, in 9 cases, and the formation energies by a mean 0.05 eV (4% of their mean size) and at most 0.20 eV, in 9 cases.", "With three times the starts, on the same potential, 1 of 119 states and 1 of 15 tops were new or over 0.05 eV lower."], "sites": [{"site_under_the_outermost_atoms_Å": 0.0, "the_guest_lies": "in the site", "formation_energy_eV": {"rev-vdW-DF2": -0.64, "RPBE": -0.61, "BEEF-vdW": -0.61, "r²SCAN+rVV10": -0.62, "range": "0.03 eV, 5% of their mean size", "signs": "agree"}, "energy_over_that_at_4.6_Å_eV": {"rev-vdW-DF2": -1.07, "RPBE": -1.09, "BEEF-vdW": -1.12, "r²SCAN+rVV10": -1.08, "range": "0.05 eV, 5% of their mean size", "signs": "agree"}, "in_rev-vdW-DF2": {"move_off_the_site_Å": 0.12, "height_over_the_clean_face's_outermost_atoms_Å": 0.11, "nearest_neighbours_Å": {"Ir": [2.72, 2.72, 2.75, 2.75, 2.76, 2.79, 2.79]}, "bader_charge_e": -0.02, "largest_move_of_a_film_atom_Å": 0.06, "it_and_its_neighbours_Å": "Pd 0.00 0.00 0.11; Ir 0.90 1.02 -2.24; Ir -0.82 -1.09 -2.24; Ir -0.84 2.48 -0.72; Ir -2.60 0.33 -0.72; Ir 1.77 -1.45 -1.42; Ir 1.72 2.19 -0.01; Ir -1.80 -2.12 -0.01"}}, {"site_under_the_outermost_atoms_Å": 0.7, "the_guest_lies": "in the site", "formation_energy_eV": {"rev-vdW-DF2": -0.04, "RPBE": 0.0, "BEEF-vdW": 0.0, "r²SCAN+rVV10": 0.01, "range": "0.05 eV, of values near zero", "signs": "too near zero to tell"}, "energy_over_that_at_4.6_Å_eV": {"rev-vdW-DF2": -0.47, "RPBE": -0.47, "BEEF-vdW": -0.51, "r²SCAN+rVV10": -0.45, "range": "0.06 eV, 13% of their mean size", "signs": "agree"}, "in_rev-vdW-DF2": {"move_off_the_site_Å": 0.16, "height_over_the_clean_face's_outermost_atoms_Å": -0.56, "nearest_neighbours_Å": {"Ir": [2.68, 2.68, 2.71, 2.71, 2.76, 2.76, 2.81, 2.81, 2.86]}, "bader_charge_e": 0.02, "largest_move_of_a_film_atom_Å": 0.06, "it_and_its_neighbours_Å": "Pd 0.00 0.00 -0.56; Ir 0.88 -2.47 -0.01; Ir 2.60 -0.37 -0.01; Ir -2.55 0.30 -1.41; Ir -0.80 2.44 -1.41; Ir 1.80 2.08 -0.72; Ir -1.68 -2.18 -0.72; Ir -0.81 -1.09 -3.02; Ir 0.91 1.02 -3.02; Ir 1.79 -1.46 -2.25"}}, {"site_under_the_outermost_atoms_Å": 2.2, "the_guest_lies": "in the site", "formation_energy_eV": {"rev-vdW-DF2": 0.26, "RPBE": 0.32, "BEEF-vdW": 0.34, "r²SCAN+rVV10": 0.28, "range": "0.08 eV, 27% of their mean size", "signs": "agree"}, "energy_over_that_at_4.6_Å_eV": {"rev-vdW-DF2": -0.17, "RPBE": -0.16, "BEEF-vdW": -0.17, "r²SCAN+rVV10": -0.18, "range": "0.02 eV, 12% of their mean size", "signs": "agree"}, "in_rev-vdW-DF2": {"move_off_the_site_Å": 0.05, "height_over_the_clean_face's_outermost_atoms_Å": -2.29, "nearest_neighbours_Å": {"Ir": [2.68, 2.68, 2.68, 2.7, 2.7, 2.75, 2.75, 2.75, 2.77, 2.77, 2.77, 2.77]}, "bader_charge_e": 0.05, "largest_move_of_a_film_atom_Å": 0.03, "it_and_its_neighbours_Å": "Pd 0.00 0.00 -2.29; Ir -0.95 -1.01 -0.01; Ir 0.80 1.14 -0.01; Ir 1.72 -1.40 -3.79; Ir 0.86 1.09 -4.61; Ir -0.90 -1.06 -4.61; Ir -1.75 -2.12 -2.24; Ir 1.73 2.14 -2.24; Ir -1.74 1.42 -0.71; Ir -0.91 2.51 -3.03; Ir -2.64 0.38 -3.03; Ir 2.58 -0.33 -1.34; Ir 0.84 -2.46 -1.34"}}, {"site_under_the_outermost_atoms_Å": 4.6, "the_guest_lies": "in the site", "formation_energy_eV": {"rev-vdW-DF2": 0.43, "RPBE": 0.48, "BEEF-vdW": 0.51, "r²SCAN+rVV10": 0.46, "range": "0.08 eV, 17% of their mean size", "signs": "agree"}, "in_rev-vdW-DF2": {"move_off_the_site_Å": 0.01, "height_over_the_clean_face's_outermost_atoms_Å": -4.59, "nearest_neighbours_Å": {"Ir": [2.73, 2.73, 2.73, 2.74, 2.74, 2.74, 2.74, 2.74, 2.74, 2.75, 2.76, 2.76]}, "bader_charge_e": 0.02, "largest_move_of_a_film_atom_Å": 0.03, "it_and_its_neighbours_Å": "Pd 0.00 0.00 -4.59; Ir -0.86 -1.07 -2.23; Ir 0.88 1.05 -2.23; Ir 1.74 -1.42 -6.15; Ir 0.88 1.06 -6.96; Ir -0.86 -1.07 -6.96; Ir -2.61 0.36 -5.37; Ir -0.87 2.48 -5.37; Ir 0.86 -2.48 -3.77; Ir 2.60 -0.35 -3.77; Ir -1.75 1.43 -3.02; Ir -1.75 -2.13 -4.59; Ir 1.74 2.14 -4.59"}}], "run_times": ["rev-vdW-DF2 single points on a crystal at several volumes in VASP, 2 runs (1 atoms): 359 to 374 s each on 16 vCPUs (AMD EPYC).", "RPBE single points on a crystal at several volumes in VASP, 2 runs (1 atoms): 25 to 35 s each on 16 vCPUs (AMD EPYC).", "BEEF-vdW single points on a crystal at several volumes in VASP, 2 runs (1 atoms): 225 to 226 s each on 16 vCPUs (Intel Xeon).", "r²SCAN+rVV10 single points on a crystal at several volumes in VASP, 2 runs (1 atoms): 80 to 84 s each on 16 vCPUs (AMD EPYC).", "a search with the learned potential PET-MAD, 5 runs (56 atoms): 46 to 70 s each on 16 vCPUs (AMD EPYC).", "rev-vdW-DF2 relaxation of a slab in VASP, with the learned potential PET-MAD choosing the steps, 6 runs (56 atoms): 575 to 1,123 s each on 16 vCPUs (AMD EPYC, Intel Xeon).", "rev-vdW-DF2 single point on a slab in VASP, with Bader's charges by critic2, 10 runs (56 atoms): 580 to 1,468 s each on 16 vCPUs (AMD EPYC, Intel Xeon).", "RPBE, BEEF-vdW and r²SCAN+rVV10 single points on a slab in VASP, 5 runs (56 atoms): 2,697 to 4,383 s each on 16 vCPUs (AMD EPYC, Intel Xeon).", "rev-vdW-DF2 test for spin in VASP, 5 runs (56 atoms): 1,859 to 4,523 s each on 16 vCPUs (AMD EPYC, Intel Xeon)."]}